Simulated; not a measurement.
{"formula": "C21H16OS", "space_group": "P-1", "property": "spin–orbit splittings at the band edges", "method": {"name": "r²SCAN with spin–orbit coupling", "program": "dft", "known_error": "In our tests on 11 semiconductors with no atom heavier than tellurium, r²SCAN's split-off energies were typically 5% under the measured ones (in Carrier and Wei, arXiv:cond-mat/0403409), while its gaps are usually too narrow, and its spin splittings have had only one test against measurement (Sakano et al., arXiv:1205.3005)."}, "notes": ["The bands, and so the gap, were made self-consistent with spin–orbit coupling, with no atom moved.", "The crystal has an inversion, which with time reversal keeps every level twofold, so no band's spins are split.", "Coordinates of k are in the reciprocal axes of the conventional cell.", "The remaining notes are on the crystal's structure and ground state.", "In a crystal of molecules, the gap in r²SCAN+rVV10 was typically 35 to 45% narrower than by G₀W₀ in our tests."], "values": {"r²SCAN_gap_without_the_coupling_eV": 2.77, "r²SCAN_gap_with_the_coupling_eV": 2.77, "valence_top_at": "zone-boundary point k = (0, 0.5, 0)", "conduction_bottom_at": "near k = (0.17, −0.33, 0.17)", "valence_spin_splitting_meV": 0, "valence_spin_splitting_coefficient_α_eV_Å": 0, "conduction_spin_splitting_meV": 0, "conduction_spin_splitting_coefficient_α_eV_Å": 0}, "structure": {"cell": {"a": 8.901, "b": 9.15, "c": 11.583, "alpha": 112.58, "beta": 94.06, "gamma": 113.94}, "sites": [["C", "2i", 0.002, 0.2474, 0.4933], ["C", "2i", 0.0434, 0.2285, 0.3765], ["C", "2i", 0.0938, 0.4123, 0.604], ["C", "2i", 0.0919, 0.7694, 0.3343], ["C", "2i", 0.1185, 0.8695, 0.4648], ["C", "2i", 0.1118, 0.2478, 0.1311], ["C", "2i", 0.163, 0.6551, 0.1287], ["C", "2i", 0.1644, 0.2292, 0.0185], ["C", "2i", 0.1703, 0.8014, 0.235], ["C", "2i", 0.1768, 0.375, 0.3737], ["C", "2i", 0.2251, 0.5605, 0.6049], ["C", "2i", 0.2298, 0.3579, 0.2534], ["C", "2i", 0.2361, 0.6788, 0.0314], ["C", "2i", 0.2533, 0.9724, 0.2415], ["C", "2i", 0.2652, 0.5391, 0.4879], ["C", "2i", 0.3178, 0.8486, 0.038], ["C", "2i", 0.3263, 0.9949, 0.1434], ["C", "2i", 0.3364, 0.3196, 0.0256], ["C", "2i", 0.4037, 0.0569, 0.6651], ["C", "2i", 0.4022, 0.4495, 0.2592], ["C", "2i", 0.4549, 0.4305, 0.1467], ["H", "2i", -0.0231, 0.1788, 0.1237], ["H", "2i", 0.0223, 0.9, 0.7095], ["H", "2i", 0.0695, 0.1451, 0.9253], ["H", "2i", 0.1009, 0.5229, 0.1233], ["H", "2i", 0.2267, 0.5632, 0.9495], ["H", "2i", 0.2591, 0.0868, 0.3222], ["H", "2i", 0.2932, 0.6867, 0.6924], ["H", "2i", 0.3305, 0.9871, 0.7161], ["H", "2i", 0.3665, 0.6524, 0.4837], ["H", "2i", 0.3733, 0.8666, 0.961], ["H", "2i", 0.3872, 0.1273, 0.1485], ["H", "2i", 0.3783, 0.3034, 0.9379], ["H", "2i", 0.4103, 0.4992, 0.8455], ["H", "2i", 0.4617, 0.9814, 0.6063], ["H", "2i", 0.4968, 0.5317, 0.3525], ["H", "2i", 0.5037, 0.1892, 0.7356], ["O", "2i", 0.038, 0.4028, 0.7085], ["S", "2i", 0.2702, 0.0924, 0.5646]], "relaxed_in": "r²SCAN+rVV10", "starting_structure": "a measured one from the Crystallography Open Database"}, "ground_state": {"method": "r²SCAN+rVV10", "program": "dft", "energy_above_hull_meV_per_atom": 174, "magnetic_order": "none"}, "notes_on_the_results": {"notes": ["Without the coupling, neither edge is a threefold level that lies clear of the other bands, so no split-off energy is given."]}, "run_times": {"this_property": ["r²SCAN single point, 2 runs (78 atoms): 14 s (12 k-points) and 43 s (60 k-points) on 16 vCPUs (Intel Xeon).", "r²SCAN single point with band energies, 3 runs (78 atoms, 12 k-points): from 23 s (bands at 15 k-points) to 55 s (bands at 69 k-points) on 16 vCPUs (Intel Xeon), summing to 2.2 min.", "r²SCAN+SOC single point with band energies (78 atoms, 12 k-points, with a search for the band edges over many further k-points): 62 s on 16 vCPUs (Intel Xeon).", "Together these used 66 vCPU-minutes."]}}